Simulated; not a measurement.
{"formula": "SrAg3Au2", "space_group": "P6/mmm", "property": "relaxed structure and formation energy", "method": {"name": "r²SCAN", "program": "dft", "known_error": "On alloys and other crystals with few anions or none in our tests, it missed measured formation enthalpies by 0.05 eV per atom and volumes by 1.5% on average. Its competing phases and elements may have used any of our builds. Put on one zero, their energies agreed within 0.13 meV per atom in nine of ten, but about one magnetic run in fifty ended in another state."}, "notes": ["A learned potential took the relaxation's first steps, and DFT finished it. No distortion of lower symmetry was looked for, except any that an order of spins or orbitals brings, so the crystal may be unstable against one.", "The values with spin–orbit coupling rest on a further run, with no atom moved. All the others leave it out.", "The hull is built from a list of measured and predicted phases of these elements, in the same method. Most of those were relaxed by a learned potential and then loosely by DFT, which in a few left the potential's cell as it was.", "In our tests the cohesive energies of 22 transition metals missed by 0.4 eV per atom on average, and a compound carries its elements' errors in proportion.", "The states at the Fermi level are averaged over about 0.1 eV.", "The formation energy is relative to fcc Sr (ferromagnetic in r²SCAN, unlike the real metal; the moments lower that metal by about 8 meV per Sr atom), fcc Ag and fcc Au.", "Our list of phases has no other structure of this formula, so none was compared."], "values": {"formation_energy_eV_per_atom": -0.363, "energy_above_hull_meV_per_atom": 34, "cohesive_energy_eV_per_atom": 3.24, "band_gap_eV": 0.0, "states_at_fermi_level_per_eV_per_atom": 0.34, "unenhanced_sommerfeld_coefficient_mJ_per_K2_per_mol_of_atoms": 0.79, "density_g_per_cm3": 10.38, "volume_Å3_per_atom": 21.46, "magnetic_order": "none", "formation_energy_with_spin_orbit_eV_per_atom": -0.361, "band_gap_with_spin_orbit_eV": 0.0, "states_at_fermi_level_with_spin_orbit_per_eV_per_atom": 0.35, "dimensions_of_bonding": 3, "is_polar": false, "nearest_neighbours_Å": {"Ag–Au": 2.83, "Sr–Au": 3.27}, "neighbours": {"Sr": "6 Au at 3.27 Å and 12 Ag at 3.66 Å", "Ag": "4 Au at 2.83 Å, 4 Ag at 2.83 Å and 4 Sr at 3.66 Å [icosahedron]", "Au": "6 Ag at 2.83 Å, 3 Au at 3.27 Å and 3 Sr at 3.27 Å"}, "lowest_mixture_of_other_formulas": [{"formula": "SrAu2", "space_group": "Imma", "share_of_atoms": 0.5, "formation_energy_eV_per_atom": -0.793, "structure_is_from": "the Materials Project"}, {"formula": "Ag", "share_of_atoms": 0.5}], "energy_above_that_mixture_meV_per_atom": 34}, "structure": {"cell": {"a": 5.669, "c": 4.627}, "sites": [["Sr", "1a", 0, 0, 0], ["Ag", "3g", 0.5, 0, 0.5], ["Au", "2c", "1/3", "2/3", 0]], "relaxed_in": "r²SCAN", "before_relaxation": {"source": "a calculated one from the Open Quantum Materials Database", "space_group": "P6/mmm", "cell": {"a": 5.69, "c": 4.673}, "sites": [["Sr", "1a", 0, 0, 0], ["Ag", "3g", 0.5, 0, 0.5], ["Au", "2c", "1/3", "2/3", 0]]}}, "notes_on_the_results": {"notes": ["The relaxed crystal is itself among the listed phases, one from OQMD.", "No lower state came from starting with parallel spins."]}, "run_times": {"relaxation_and_ground_state": ["The learned potential PET-MAD, first guess at the structure, which DFT may not use (6 atoms): 10 s on 4 vCPUs (AMD EPYC).", "r²SCAN single point, 5 runs (6 atoms): from 9 s (80 k-points, spin-polarised) to 13 s (392 k-points, spin-polarised, light settings) on 4 vCPUs (AMD EPYC), summing to 55 s.", "r²SCAN relaxation (6 atoms, 392 k-points, 5 steps): 15 s on 4 vCPUs (AMD EPYC).", "r²SCAN relaxation (6 atoms, 891 k-points, 5 steps): 9 s on 16 vCPUs (AMD EPYC).", "r²SCAN single point with band energies (6 atoms, 441 k-points, bands at 152 k-points): 11 s on 4 vCPUs (AMD EPYC).", "r²SCAN single point with density of states (6 atoms, 175 k-points, 1,400-point k-mesh for the density of states): 10 s on 4 vCPUs (AMD EPYC).", "r²SCAN+SOC single point with density of states (6 atoms, 175 k-points, 1,400-point k-mesh for the density of states): 14 s on 16 vCPUs (AMD EPYC).", "Together these used 13 vCPU-minutes."]}}